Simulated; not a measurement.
{"formula": "MnO", "space_group": "R-3m", "property": "relaxed structure and ground state", "method": {"name": "vdW-DF-cx", "program": "VASP 6.6.1", "in_general": "The crystal is relaxed with density functional theory in VASP, a plane-wave PAW code, using vdW-DF-cx, a nonlocal van der Waals functional, with spin. DFT starts from a learned potential's guess (PET-MAD or PET-OMat) where that lies near the starting structure, and from the starting structure too where the guess goes far. A few collinear magnetic orders are tried wherever a moment survives, and the relaxation keeps the starting symmetry unless such an order lowers it. All this is at 0 K, for perfectly ordered crystals, without zero-point energy, spin–orbit coupling or a Hubbard U. VASP gives the energies, forces and stresses, and our own optimiser moves the atoms and the cell, with the stress corrected for the finite cutoff.", "caveats": ["This functional's exchange is a GGA's, which makes a magnetic insulator's gap far too narrow, or closes it. In our test rev-vdW-DF2 gave NiCl₂ 1.0 eV, where HSE06 gave 4.2."]}, "notes": ["This functional's exchange is a GGA's, which makes a magnetic insulator's gap far too narrow, or closes it. In our test rev-vdW-DF2 gave NiCl₂ 1.0 eV, where HSE06 gave 4.2."], "structure": {"cell": {"a": 3.153, "c": 7.337}, "sites": [["Mn", "3a", 0, 0, 0], ["O", "3b", 0, 0, 0.5]], "relaxed_in": "vdW-DF-cx", "starting_structure": "a measured one from the Crystallography Open Database", "before_relaxation": {"space_group": "Fm-3m", "cell": {"a": 4.446}, "sites": [["Mn", "4a", 0, 0, 0], ["O", "4b", 0.5, 0.5, 0.5]]}}, "values": {"volume_Å3_per_atom": 10.53, "density_g_per_cm3": 5.59, "formation_energy_eV_per_atom": -1.353, "band_gap_eV": 0.99, "least_direct_gap_eV": 1.3, "magnetic_order": "antiferromagnetic", "net_spin_moment_μB_per_formula_unit": 0.0, "largest_atomic_spin_moment_μB": 4.01}, "measured": ["Measured at an unlisted temperature, in space group Fm-3m: a = 4.446 Å (Zhang, Physics and Chemistry of Minerals, 1999; COD 9006658). The relaxed volume is 4.2% smaller. The relaxed crystal is less symmetric than the measured one: its cell's shape differs by strains of up to 3.4%."], "notes_on_the_results": {"notes": ["Relaxed MnO: space group R-3m, 2 atoms in the primitive cell, 10.53 Å³ per atom, 5.59 g/cm³", "The crystal began in space group Fm-3m with 2 atoms in the primitive cell, and lost some of that symmetry.", "Neighbours: Mn has 6 O at 2.19 Å [MnO₆ octahedron]. O has 6 Mn at 2.19 Å. The shortest Mn–Mn distance is 3.05 Å.", "Formation energy: −1.353 eV per atom, from antiferromagnetic fcc Mn (space group Fm-3m, not its usual form) and O₂ molecules.", "Magnetism: antiferromagnetic, with no net moment. Spins are opposed in all of the Mn–Mn pairs at 3.05 Å and in none at 3.15 Å. The spins form alternating (001) layers, 2.4 Å apart. In the usual cubic axes of the undistorted crystal, they are (111) layers. The pairs that O bridges at over 140° are Mn–O–Mn at 4.39 Å (180°), all opposed. The moments within atomic spheres, whose radii are about 0.4 of each atom's shortest bond and so grow with it, are Mn ±4.01 μB.", "This is the lowest state found from six collinear starts. On the structure relaxed from parallel spins, rougher runs with fewer k-points give the states these energies in meV per Mn, by the share of Mn–Mn pairs that are opposed: this order (half at 3.10 Å and all at 4.38 Å), −134; 2/3 at 3.10 Å and 1/3 at 4.38 Å, −100; 2/3 at 3.10 Å and none at 4.38 Å, −68; 1/3 at 3.10 Å and 1/3 at 4.38 Å, −56; parallel, 0. With each relaxed and with the full k-points, this state lies 149 meV per Mn below parallel spins. The list leaves out further states, from −49 up. In the list, the states at −100, −68, −56 and 0 are metals.", "Band gap (vdW-DF-cx): 0.99 eV, indirect. The least direct gap is 1.30 eV. That is in the zone of the magnetic cell, which is twice as large as the crystal's primitive cell and folds its bands."]}, "run_times": {"this_calculation": ["VASP, vdW-DF-cx single point, 11 runs (spin-polarised): from 13 s (2 atoms, 9×9×9 k-mesh, light settings) to 79 s (8 atoms, 216 k-points, light settings) on 16 vCPUs, summing to 7.0 min.", "The learned potential PET-OMat, finite-difference Hessian to precondition DFT's relaxation, 3 runs: from 7 s (2 atoms) to 8 s (4 atoms) on 4 vCPUs (AMD EPYC), summing to 23 s.", "VASP, vdW-DF-cx relaxation, 3 runs (spin-polarised): from 63 s (2 atoms, 17×17×17 k-mesh, 3 steps) to 2.1 min (4 atoms, 108 k-points, 4 steps) on 16 vCPUs, summing to 4.4 min.", "VASP, vdW-DF-cx single point with band energies (4 atoms, 500 k-points, bands at 210 k-points, spin-polarised): 1.9 min on 16 vCPUs (Intel Xeon).", "Together these used 3.6 vCPU-hours."]}}